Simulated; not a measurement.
{"formula": "Mo3Cr3B4", "space_group": "Amm2", "property": "Bader charges", "method": {"name": "r²SCAN, with Bader's analysis of the density", "program": "our DFT code", "known_error": "In our tests on over 100 crystals, our DFT code's and VASP's mean charges of an element differed by 0.01 e in the median, and by about 0.3 e at most, in perchlorates, where our DFT code's match a calculation with all the electrons."}, "notes": ["Sites are numbered by element in the order of the structure's list, and are given only where an element's atoms differ by 0.05 e or more.", "A Bader charge is not an oxidation state: in a salt it's usually smaller, and in an alloy it also counts how the atoms share the space.", "Our own script averages the atoms' charges, and gives any maximum of the density on a bond between two like atoms of a non-metal or metalloid to those atoms.", "Electrons between the atoms, as in an electride, count as an atom's unless the density has a maximum there.", "The remaining notes are on the crystal's structure and ground state.", "r²SCAN puts the magnetic metals Cr, Fe and Co too low in energy beside many of their compounds, so one that has been made can seem unstable, most of all where that element is among its competing phases.", "r²SCAN can give a metal moments that are too large, or that the real one lacks, and can choose the wrong order."], "caution": "The crystal's structure or ground state is in some doubt; see the notes after the results.", "values": {"mean_charges_e": {"Mo": 0.67, "Cr": 0.67, "B": -1.0}, "charges_of_unlike_sites_e": {"Cr1": 0.87, "Cr2": 0.57}, "mean_basin_volumes_Å3": {"Mo": 12.6, "Cr": 9.6, "B": 8.9}}, "structure": {"cell": {"a": 3.101, "b": 8.149, "c": 8.1}, "sites": [["Mo", "2a", 0, 0, 0], ["Mo", "4d", 0, 0.1775, 0.3261], ["Cr", "2a", 0, 0, 0.6472], ["Cr", "4e", 0.5, 0.2484, 0.5754], ["B", "2b", 0.5, 0, 0.2117], ["B", "2b", 0.5, 0, 0.4461], ["B", "4e", 0.5, 0.1111, 0.8178]], "relaxed_in": "r²SCAN", "starting_structure": "a calculated one from the Alexandria database"}, "ground_state": {"method": "r²SCAN", "program": "our DFT code", "energy_above_hull_meV_per_atom": 32, "magnetic_order": "antiferromagnetic"}, "notes_on_the_results": {"notes": ["The remaining notes are on the crystal's structure and ground state.", "Learned potentials relaxed some other structures of this formula and put them higher, and DFT didn't calculate them, so one may still be lower."]}, "run_times": {"this_property": ["Our DFT code, r²SCAN single point with Bader charges (20 atoms, 450 k-points, spin-polarised): 70 s on 16 vCPUs (AMD EPYC)."]}}